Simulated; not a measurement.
{"step": "Al(N(CH3)2)Cl* → Al(N(CH3)2)* + Cl*", "face": "RuAl(100)", "about": "Part of a network of reactions for the thermal atomic layer deposition of RuAl on itself. The slab was cut from the crystal at rev-vdW-DF2's lattice (a = 2.993 Å), and is 8.8 Å thick, with its lowest 57% of atoms held and Al outermost. In rev-vdW-DF2 it had the lowest surface energy of 8 endings of 5 low-index faces that aren't polar, each in its smallest cell, at chemical potentials midway between those of the film's equilibria with its two neighbouring solids. In rev-vdW-DF2's tests of this slab with Cl, CO and an adatom, a finer k-mesh than the energies' moved an energy of adsorption by up to 0.02 eV (0.9%), a wider cell (where the site was the same) by 0.02 eV (0.9%), and more held layers by 0.02 eV (1.2%), where the percentages are of those energies' mean size.", "method": "Plane-wave PAW DFT in our DFT code. rev-vdW-DF2 made the structures and vibrations, from starts that learned potentials proposed, and r²SCAN+rVV10, optB88-vdW and RPBE are single points on those structures. optB88-vdW is close kin to rev-vdW-DF2, so their agreement shows little, and RPBE has no dispersion, so it binds large fragments too weakly. A star marks what is adsorbed. Each fragment is alone in its cell on a clean face, where a film that grows is crowded and rough. Energies are electronic, with no zero-point energy unless they say so. The slab is Al48Ru36, with its lowest 48 atoms held, in a cell of 1.07 nm² by 25 Å, with a dipole correction. Its k-mesh is 2×2 shifted for structures and 3×3 for energies, which are extrapolated from a Gaussian smearing of 0.2 eV. Each energy had a search for lower electronic states. rev-vdW-DF2's also tested for a magnet, and the other methods have spin only where it found one. Wavenumbers are with the slab held still, so by the reduced mass the stretch of a bond to one of its atoms is too low, by up to about half where that atom is much the lighter. Reactants and products are each at their lowest found, and apart, from runs that aren't among those timed here. Atoms count as bonded within 1.22 times the sum of their covalent radii plus 0.1 Å, and hollows of different stacking aren't told apart.", "search": "The learned potential PET-MAD began 18 scans and 40 guesses with the bonds half made, and refined the lowest, which it also tried at 24 other places. DFT tried 1 of the lowest paths, and a lower one may exist. Moves between sites and conformers are taken to be faster than the step. One calculator jumped between all these structures, which is the likely cause of any warning on its trajectory's energy.", "known_errors": ["Against 15 barriers of small molecules on Ru, Rh, Ir and NiAl, derived from measurements (three are those of functionals that match molecular beams, one of them RPBE), the mean absolute error was 0.41 eV (46% of the mean size) in rev-vdW-DF2, 0.50 (55%) in r²SCAN+rVV10, 0.35 (39%) in optB88-vdW and 0.16 (18%) in RPBE. On average rev-vdW-DF2 put the 7 from the gas 0.56 eV (77%) too low, the 5 splittings on the surface 0.29 eV (31%) too low and the 3 recombinations 0.28 eV (22%) too high. In rev-vdW-DF2, 29 differences between them of over 0.2 eV (0.87 on average) were 58% off, and 86% had the right sign. So rev-vdW-DF2 missed our pass mark (0.2 eV and 25%, with differences under 50% off and 85% right in sign). RPBE met it. Trends between faces are barely tested. No measured case had a halogen, a precursor or a large ligand, or was on Mo or a silicide.", "In all 26 whole reactions that were checked against tabulated enthalpies (of metal halides, carbonyls and RuO₄), all four methods put the way from the gaseous precursor to the film too far uphill, by a mean 1.6 to 1.9 eV a molecule (47% to 57% of the mean size). Their spread doesn't show this error, and how it's shared among the steps is unknown.", "A random 162 steps were searched again on PET-MAD alone, about three times as hard and from another seed. In rev-vdW-DF2 its top was over 0.1 eV lower (about 14% of a typical barrier) in 24, and that much higher in 11. Only 10 of the lower ones were converged saddles that lead to the products, and those were at most 0.5 eV lower.", "As a test of the program alone, VASP made r²SCAN+rVV10 single points on the same structures for 1099 steps of smaller fragments without spin. Its barriers differed from our DFT code's by a mean 0.004 eV (0.6% of their mean size), and by at most 0.03."], "outcome": "The top is a saddle that was converged on DFT's forces, with a negative curvature along its mode. DFT relaxations from its two sides gave the structures before and after it. Those could stop at 0.05 eV/Å, so either may be a shelf and no true minimum.", "top_above_the_reactants_eV": {"rev-vdW-DF2": 0.43, "r²SCAN+rVV10": 0.7, "optB88-vdW": 0.44, "RPBE": 0.51, "range": "0.27 eV, 52% of their mean size (0.27 eV without RPBE)"}, "reaction_energy_eV": {"rev-vdW-DF2": 0.2, "r²SCAN+rVV10": 0.5, "optB88-vdW": 0.2, "RPBE": 0.15, "range": "0.35 eV, 133% of their mean size (0.30 eV without RPBE)", "signs": "agree"}, "rates": {"about": "By transition-state theory, at kT/h over the highest in free energy of the top and the two sides, with no tunnelling, diffusion or count of equivalent paths. Where two fragments meet, a constant is per site, and is to be multiplied by both coverages. The adsorbate's atoms vibrate harmonically on a rigid slab, with imaginary modes and those under 50 cm⁻¹ raised to that, which understates the entropy of what is loosely bound.", "°C": [200, 300, 400], "forward": {"rev-vdW-DF2_zero_point_change_to_the_top_eV": -0.03, "rev-vdW-DF2_prefactor_over_the_top_at_300_°C_per_s": "2.3e+12", "log10_rate_constant_per_s": {"rev-vdW-DF2": [8.1, 8.8, 9.4], "r²SCAN+rVV10": [5.2, 6.5, 7.4], "optB88-vdW": [7.9, 8.7, 9.3], "RPBE": [7.2, 8.1, 8.8], "range": [2.9, 2.3, 2.0], "range_without_RPBE": [2.9, 2.3, 2.0]}}, "backward": {"rev-vdW-DF2_zero_point_change_to_the_top_eV": 0.0, "rev-vdW-DF2_prefactor_over_the_top_at_300_°C_per_s": "9.8e+11", "log10_rate_constant_per_s": {"rev-vdW-DF2": [9.5, 10.0, 10.3], "r²SCAN+rVV10": [9.9, 10.2, 10.5], "optB88-vdW": [9.4, 9.9, 10.2], "RPBE": [8.1, 8.7, 9.2], "range": [1.8, 1.5, 1.3], "range_without_RPBE": [0.5, 0.3, 0.3]}}}, "in_rev-vdW-DF2": {"apart": {"Al(N(CH3)2)Cl*": "Al to 4 Al and 1 Ru; N to 1 Al", "Al(N(CH3)2)*": "Al to 4 Al; N to 1 Al", "Cl*": "Cl to 1 Al"}, "along_the_path": {"before": {"eV_against_the_top_on_the_structures_mesh": -0.39, "parting_Al1–Cl11_Å": 2.36, "bonded": "Al to 4 Al and 1 Ru; N to 1 Al; Cl to 1 Al"}, "top": {"eV_against_the_top_on_the_structures_mesh": 0.0, "parting_Al1–Cl11_Å": 3.48, "bonded": "Al to 4 Al and 1 Ru; N to 1 Al; Cl to 2 Al"}, "after": {"eV_against_the_top_on_the_structures_mesh": -0.21, "parting_Al1–Cl11_Å": 4.93, "bonded": "Al to 4 Al; N to 1 Al; Cl to 1 Al"}}, "at_the_top": {"bonds_to_the_slab_Å": {"Al1–Al(s)": [2.64, 2.7, 2.8, 3.0], "Al1–Ru(s)": [2.82], "N6–Al(s)": [2.0], "Cl11–Al(s)": [2.41, 2.68]}, "own_bonds_Å": {"Al1–N6": 2.02, "C2–N6": 1.48, "N6–C7": 1.48}, "bader_charge_e": -1.16, "bader_charges_e": {"Al1": 0.64, "C2": 0.3, "N6": -1.51, "C7": 0.29, "Cl11": -0.87}, "work_function_eV": {"clean": 3.36, "with_it": 3.76}, "d_band_centre_of_the_bonded_atoms_when_clean_eV": -1.24, "largest_move_of_a_slab_atom_Å": 0.26, "wavenumbers_cm-1": "45i 84 95 100 129 164 186 201 204 228 252 261 313 428 481 891 1020 1070 1093 1131 1204 1379 1407 1416 1431 1433 1448 2876 2880 2937 2940 2997 3019", "structure_Å": "Al1 0.00 0.00 1.78; C2 -1.03 -2.56 2.93; H3 -0.90 -3.66 3.01; H4 -1.10 -2.15 3.95; H5 -1.97 -2.36 2.41; N6 0.12 -1.97 2.21; C7 1.35 -2.28 2.97; H8 1.52 -3.38 2.99; H9 1.27 -1.92 4.01; H10 2.22 -1.80 2.50; Cl11 -3.45 0.10 2.21; Ru(s) -0.24 -0.17 -1.02; Al(s) 0.18 -2.32 0.24; Al(s) -0.66 2.00 0.09; Al(s) 1.97 0.32 0.06; Al(s) -2.44 -0.53 0.12; Al(s) -4.72 1.05 0.06"}}, "run_times": ["a search for a fragment's poses with the learned potential PET-MAD (95 atoms): 505 s on 16 vCPUs (Intel Xeon).", "a search for a step's saddles with the learned potential PET-MAD (95 atoms): 1,218 s on 16 vCPUs (Intel Xeon).", "rev-vdW-DF2 search for a saddle and its ends in our DFT code, with the learned potential PET-MAD choosing the steps (95 atoms): 808 s on 16 vCPUs (AMD EPYC).", "rev-vdW-DF2 relaxation of a slab in our DFT code (84 atoms): 28 s on 16 vCPUs (AMD EPYC).", "rev-vdW-DF2 single point on a slab in our DFT code, with a search for lower electronic states, 3 runs (84 to 95 atoms): 19 to 208 s each on 16 vCPUs (AMD EPYC).", "r²SCAN+rVV10 single point on a slab in our DFT code, with a search for lower electronic states, 2 runs (84 to 95 atoms): 89 to 111 s each on 16 vCPUs (AMD EPYC).", "optB88-vdW single point on a slab in our DFT code, with a search for lower electronic states, 2 runs (84 to 95 atoms): 42 to 111 s each on 16 vCPUs (AMD EPYC, Intel Xeon).", "RPBE single point on a slab in our DFT code, with a search for lower electronic states, 2 runs (84 to 95 atoms): 21 to 98 s each on 16 vCPUs (AMD EPYC, Intel Xeon).", "rev-vdW-DF2 force constants of an adsorbate by finite differences in our DFT code, 2 runs (95 atoms): 628 to 904 s each on 16 vCPUs (Intel Xeon)."]}